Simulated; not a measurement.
{"formula": "Sr4Sb2O9", "space_group": "P2_1/c", "property": "spin–orbit splittings at the band edges", "method": {"name": "r²SCAN with spin–orbit coupling", "program": "dft", "known_error": "In our tests on 11 semiconductors with no atom heavier than tellurium, r²SCAN's split-off energies were typically 5% under the measured ones (in Carrier and Wei, arXiv:cond-mat/0403409), while its gaps are usually too narrow, and its spin splittings have had only one test against measurement (Sakano et al., arXiv:1205.3005)."}, "notes": ["The bands, and so the gap, were made self-consistent with spin–orbit coupling, with no atom moved.", "The crystal has an inversion, which with time reversal keeps every level twofold, so no band's spins are split.", "Coordinates of k are in the reciprocal axes of the conventional cell.", "The remaining notes are on the crystal's structure and ground state.", "The gap in r²SCAN is typically 20 to 30% too narrow, by our tests."], "values": {"r²SCAN_gap_without_the_coupling_eV": 2.77, "r²SCAN_gap_with_the_coupling_eV": 2.77, "valence_top_at": "near k = (0.5, 0.38, 0)", "conduction_bottom_at": "Γ", "valence_spin_splitting_meV": 0, "valence_spin_splitting_coefficient_α_eV_Å": 0, "conduction_spin_splitting_meV": 0, "conduction_spin_splitting_coefficient_α_eV_Å": 0}, "structure": {"cell": {"a": 8.27, "b": 5.916, "c": 19.408, "beta": 114.97}, "sites": [["Sr", "4e", 0.0737, 0.0323, 0.832], ["Sr", "4e", 0.247, 0.5454, 0.9901], ["Sr", "4e", 0.3409, 0.0031, 0.3334], ["Sr", "4e", 0.4229, 0.0445, 0.1674], ["Sb", "2a", 0, 0, 0], ["Sb", "2b", 0.5, 0, 0], ["Sb", "4e", 0.169, 0.5084, 0.1606], ["O", "4e", 0.0216, 0.7244, 0.0657], ["O", "4e", 0.0416, 0.0213, 0.3195], ["O", "4e", 0.042, 0.2057, 0.0897], ["O", "4e", 0.2643, 0.5191, 0.5253], ["O", "4e", 0.272, 0.722, 0.7206], ["O", "4e", 0.2914, 0.1932, 0.7467], ["O", "4e", 0.3478, 0.0352, 0.624], ["O", "4e", 0.366, 0.6572, 0.4042], ["O", "4e", 0.4217, 0.2167, 0.4474]], "relaxed_in": "r²SCAN", "starting_structure": "a guess, made by putting other elements into another crystal's structure, and relaxing or resizing it with learned potentials"}, "ground_state": {"method": "r²SCAN", "program": "dft", "energy_above_hull_meV_per_atom": 11, "magnetic_order": "none"}, "notes_on_the_results": {"notes": ["Without the coupling, neither edge is a threefold level that lies clear of the other bands, so no split-off energy is given."]}, "run_times": {"this_property": ["r²SCAN+SOC single point with band energies (60 atoms, 12 k-points, with a search for the band edges over many further k-points): 63 s on 16 vCPUs (AMD EPYC)."]}}